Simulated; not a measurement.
{"formula": "C12H21NO4", "space_group": "P1", "property": "refractive index and optical absorption", "method": {"name": "r²SCAN+rVV10 by independent particles, moved to HSE06's gap, without excitons, local fields, phonons or spin–orbit coupling", "program": "dft", "known_error": "In our tests on three crystals of molecules or rare-gas atoms the refractive index was 6 to 9% too high, partly because their relaxed cells are denser than the measured ones."}, "notes": ["The onsets rest on HSE06's gap, which is too narrow in such crystals, and leave out excitons, which lower a real edge and so take back much of that error, or reverse it. In our two tests, that gap lay 0.3 and 0.4 eV above the measured edge of absorption.", "Coordinates of k are in the reciprocal axes of the conventional cell.", "The remaining notes are on the crystal's structure and ground state.", "In a crystal of molecules, the gap in r²SCAN+rVV10 was typically 35 to 45% narrower than by G₀W₀ in our tests."], "values": {"refractive_index_at_long_wavelengths": 1.57, "electronic_permittivity": 2.45, "refractive_index_at_589_nm": 1.58, "refractive_index_at_589_nm_by_polarisation": {"at 24° from b": 1.57, "at 25° from a": 1.58, "at 31° from c": 1.59}, "birefringence_at_long_wavelengths": 0.02, "birefringence_at_589_nm": 0.021, "abbe_number": 65, "onset_of_direct_absorption_at_1_per_μm_eV": 6.46, "onset_above_band_gap_eV": 0.05, "onset_of_direct_absorption_at_10_per_μm_eV": 7.36, "direct_absorption_at_589_nm_per_μm": 0, "efficiency_of_an_ideal_solar_cell_0.5_μm_thick_by_direct_absorption_percent": 0.0}, "structure": {"cell": {"a": 5.985, "b": 10.873, "c": 11.296, "alpha": 118.14, "beta": 99.38, "gamma": 93.7}, "sites": [["C", "1a", 0, 0, 0], ["C", "1a", -0.0145, 0.4542, 0.4638], ["C", "1a", -0.0092, 0.6277, 0.707], ["C", "1a", 0.0666, 0.5826, 0.0057], ["C", "1a", 0.1324, 0.5372, 0.6086], ["C", "1a", 0.1829, 0.2956, 0.0609], ["C", "1a", 0.2435, 0.9075, 0.2078], ["C", "1a", 0.2477, 0.7763, 0.468], ["C", "1a", 0.2489, 0.4398, 0.651], ["C", "1a", 0.315, 0.1984, 0.0961], ["C", "1a", 0.33, 0.1222, 0.6777], ["C", "1a", 0.4527, 0.1149, 0.9914], ["C", "1a", 0.4709, 0.2802, 0.2384], ["C", "1a", 0.4544, 0.7333, 0.7069], ["C", "1a", 0.5008, 0.8257, 0.5487], ["C", "1a", 0.539, 0.6946, 0.4191], ["C", "1a", 0.5801, 0.1037, 0.6763], ["C", "1a", 0.6127, 0.9626, 0.5595], ["C", "1a", 0.6873, 0.5143, 0.0432], ["C", "1a", 0.7104, 0.2211, 0.6637], ["C", "1a", 0.8289, 0.6212, 0.022], ["C", "1a", 0.8362, 0.7685, 0.144], ["C", "1a", 0.9838, 0.8909, 0.1482], ["C", "1a", 0.999, 0.0268, 0.2858], ["H", "1a", 0.0526, 0.4764, 0.9188], ["H", "1a", 0.0752, 0.3454, 0.1344], ["H", "1a", 0.0765, 0.2396, 0.957], ["H", "1a", 0.0804, 0.384, 0.3917], ["H", "1a", 0.0934, 0.6919, 0.811], ["H", "1a", 0.157, 0.5834, 0.0983], ["H", "1a", 0.171, 0.6548, -0.0134], ["H", "1a", 0.1177, 0.3583, 0.6397], ["H", "1a", 0.3058, 0.3793, 0.0691], ["H", "1a", 0.2948, 0.8241, 0.2286], ["H", "1a", 0.2337, 0.0408, 0.6886], ["H", "1a", 0.2442, 0.1181, 0.5826], ["H", "1a", 0.361, 0.9383, 0.159], ["H", "1a", 0.3468, 0.4968, 0.757], ["H", "1a", 0.3451, 0.0522, 0.8885], ["H", "1a", 0.3755, 0.3402, 0.3159], ["H", "1a", 0.3207, 0.225, 0.7637], ["H", "1a", 0.3628, 0.3866, 0.5829], ["H", "1a", 0.5393, 0.0448, 0.0208], ["H", "1a", 0.5152, 0.5397, 0.0523], ["H", "1a", 0.6019, 0.3543, 0.2376], ["H", "1a", 0.5841, 0.1879, -0.0106], ["H", "1a", 0.5569, 0.2094, 0.2668], ["H", "1a", 0.5705, 0.6044, 0.4331], ["H", "1a", 0.5518, 0.9594, 0.4611], ["H", "1a", 0.6704, 0.407, 0.9578], ["H", "1a", 0.6536, 0.7145, 0.3626], ["H", "1a", 0.6866, 0.9007, 0.7542], ["H", "1a", 0.661, 0.7922, 0.1444], ["H", "1a", 0.6614, 0.1107, 0.7741], ["H", "1a", 0.6455, 0.2122, 0.5632], ["H", "1a", 0.7698, 0.5149, 0.1376], ["H", "1a", 0.6914, 0.3255, 0.7429], ["H", "1a", 0.7403, 0.6184, 0.9276], ["H", "1a", 0.7965, 0.9581, 0.569], ["H", "1a", 0.7713, 0.8309, 0.952], ["H", "1a", 0.8995, 0.7675, 0.2402], ["H", "1a", 0.8398, 0.3884, 0.4633], ["H", "1a", 0.8509, 0.5592, 0.7086], ["H", "1a", 0.893, 0.214, 0.6733], ["H", "1a", 0.9173, 0.6976, 0.6724], ["H", "1a", 0.9239, 0.5265, 0.4288], ["O", "1a", 0.0615, 0.805, 0.4833], ["O", "1a", 0.1559, 0.098, 0.1094], ["O", "1a", 0.2234, 0.0306, 0.3368], ["O", "1a", 0.306, 0.6313, 0.5959], ["O", "1a", 0.2971, 0.6738, 0.3509], ["O", "1a", 0.5004, 0.7398, 0.82], ["O", "1a", 0.8732, 0.1052, 0.3417], ["O", "1a", 0.9404, 0.0006, 0.8912], ["N", "1a", 0.5512, 0.83, 0.6791], ["N", "1a", 0.9129, 0.8977, 0.0241]], "relaxed_in": "r²SCAN+rVV10", "starting_structure": "a measured one from the Crystallography Open Database"}, "ground_state": {"method": "r²SCAN+rVV10", "program": "dft", "energy_above_hull_meV_per_atom": 133, "magnetic_order": "none"}, "notes_on_the_results": {"notes": ["Every transition is moved up by 1.22 eV, which makes the least direct gap 6.46 eV, as in HSE06. The band gap in HSE06 is 6.41 eV, and without phonons nothing is absorbed between the two.", "The transition across r²SCAN+rVV10's least direct gap, at the zone-boundary point k = (0.5, 0, −0.5), is weak: its Kane energy 2|p|²/m is 0.03 eV, as a mean over polarisations. The first transition at that point whose mean Kane energy is 1 eV or more lies 0.96 eV higher.", "Some polarisation reaches 1 per μm at 6.46 eV, and each has done so by 7.12 eV. But they don't all reach it at once until 7.33 eV.", "Up to 13 eV, the mean ε₂, smoothed by 0.1 eV, has peaks of 1.3 at 7.5 eV and 1.2 at 8.5 eV.", "The remaining notes are on the crystal's structure and ground state.", "Its volume ends 10% smaller than in the measured structure from which it began. The calculation leaves out thermal and zero-point expansion."]}, "run_times": {"this_property": ["HSE06 single point with band energies (76 atoms, 12 k-points, bands at 5 k-points): 65 s on 32 vCPUs (Intel Xeon).", "r²SCAN+rVV10 single point with independent-particle optics (76 atoms, 36 k-points, 18-point k-mesh for the optics, 264 bands, k·p interpolation between the k-points): 38 s on 16 vCPUs (AMD EPYC).", "r²SCAN+rVV10 single point with independent-particle optics (76 atoms, 36 k-points, 1 k-point for the optics, 116 empty bands): 38 s on 16 vCPUs (AMD EPYC).", "Together these used 55 vCPU-minutes."]}}